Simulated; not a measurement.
{"formula": "C8H14F3PS", "space_group": "P-1", "property": "spin–orbit splittings at the band edges", "method": {"name": "r²SCAN with spin–orbit coupling", "program": "dft", "known_error": "In our tests on 11 semiconductors with no atom heavier than tellurium, r²SCAN's split-off energies were typically 5% under the measured ones (in Carrier and Wei, arXiv:cond-mat/0403409), while its gaps are usually too narrow, and its spin splittings have had only one test against measurement (Sakano et al., arXiv:1205.3005)."}, "notes": ["The bands, and so the gap, were made self-consistent with spin–orbit coupling, with no atom moved.", "The crystal has an inversion, which with time reversal keeps every level twofold, so no band's spins are split.", "Coordinates of k are in the reciprocal axes of the conventional cell.", "The remaining notes are on the crystal's structure and ground state.", "In a crystal of molecules, the gap in r²SCAN+rVV10 was typically 35 to 45% narrower than by G₀W₀ in our tests."], "structure": {"cell": {"a": 6.564, "b": 8.486, "c": 9.822, "alpha": 83.11, "beta": 72.27, "gamma": 88.8}, "sites": [["C", "2i", 0.0438, 0.0324, 0.2698], ["C", "2i", 0.1742, 0.6853, 0.1651], ["C", "2i", 0.2098, 0.7465, 0.0069], ["C", "2i", 0.2101, 0.5071, 0.1861], ["C", "2i", 0.2841, 1.002, 0.2248], ["C", "2i", 0.2594, 0.7198, 0.4247], ["C", "2i", 0.3966, 0.0883, 0.3102], ["C", "2i", 0.3714, 0.6736, 0.5149], ["H", "2i", 0.0195, 0.1602, 0.2537], ["H", "2i", 0.0317, 0.0087, 0.6164], ["H", "2i", 0.0113, 0.7117, 0.2286], ["H", "2i", 0.0385, 0.0249, 0.7928], ["H", "2i", 0.0993, 0.6848, 0.967], ["H", "2i", 0.1046, 0.4456, 0.1419], ["H", "2i", 0.1835, 0.8739, 0.9894], ["H", "2i", 0.1758, 0.4613, 0.2995], ["H", "2i", 0.3524, 0.0446, 0.1099], ["H", "2i", 0.3725, 0.722, 0.9431], ["H", "2i", 0.3301, 0.0511, 0.4257], ["H", "2i", 0.3748, 0.4792, 0.1289], ["H", "2i", 0.3723, 0.2157, 0.292], ["H", "2i", 0.4317, 0.9334, 0.7219], ["P", "2i", 0.3537, 0.7915, 0.2342], ["S", "2i", 0.3429, 0.2437, 0.8565], ["F", "2i", 0.0426, 0.7117, 0.4833], ["F", "2i", 0.2824, 0.6232, 0.6516], ["F", "2i", 0.4198, 0.3302, 0.52]], "relaxed_in": "r²SCAN+rVV10", "starting_structure": "a measured one from the Crystallography Open Database"}, "values": {"r²SCAN_gap_without_the_coupling_eV": 4.37, "r²SCAN_gap_with_the_coupling_eV": 4.37, "valence_top_at": "zone-boundary point k = (0, 0, 0.5)", "conduction_bottom_at": "near k = (−0.37, 0.27, 0.21)", "valence_spin_splitting_meV": 0, "valence_spin_splitting_coefficient_α_eV_Å": 0, "conduction_spin_splitting_meV": 0, "conduction_spin_splitting_coefficient_α_eV_Å": 0}, "ground_state": {"method": "r²SCAN+rVV10", "program": "dft", "energy_above_hull_meV_per_atom": 196, "magnetic_order": "none"}, "notes_on_the_results": {"notes": ["Without the coupling, neither edge is a threefold level that lies clear of the other bands, so no split-off energy is given.", "The remaining notes are on the crystal's structure and ground state.", "Its volume ends 6% smaller than in the measured structure from which it began. The calculation leaves out thermal and zero-point expansion."]}, "run_times": {"this_property": ["r²SCAN single point, 2 runs (54 atoms): 6 s (24 k-points) and 16 s (90 k-points) on 16 vCPUs (AMD EPYC).", "r²SCAN single point with band energies, 2 runs (54 atoms, 24 k-points): 11 s (bands at 30 k-points) and 18 s (bands at 86 k-points) on 16 vCPUs (AMD EPYC).", "r²SCAN+SOC single point with band energies (54 atoms, 24 k-points, with a search for the band edges over many further k-points): 21 s on 16 vCPUs (AMD EPYC).", "Together these used 19 vCPU-minutes."]}}